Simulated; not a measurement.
{"formula": "Se", "space_group": "Pbam", "property": "relaxed structure and formation energy", "method": {"name": "r²SCAN+rVV10", "program": "dft", "known_error": "On crystals of molecules or chains in our tests, it missed measured formation enthalpies by 0.07 eV per atom and volumes by 3% on average. Its competing phases and elements may have used any of our builds. Put on one zero, their energies agreed within 0.13 meV per atom in nine of ten, but about one magnetic run in fifty ended in another state."}, "notes": ["A learned potential took the relaxation's first steps, and DFT finished it. No distortion of lower symmetry was looked for, except any that an order of spins or orbitals brings, so the crystal may be unstable against one.", "The hull is built from a list of measured and predicted phases of these elements, in the same method. Most of those were relaxed by a learned potential and then loosely by DFT, which in a few left the potential's cell as it was.", "The states at the Fermi level are averaged over about 0.1 eV.", "The formation energy is relative to trigonal Se."], "values": {"formation_energy_eV_per_atom": 0.158, "energy_above_hull_meV_per_atom": 158, "cohesive_energy_eV_per_atom": 2.54, "band_gap_eV": 0.0, "states_at_fermi_level_per_eV_per_atom": 0.45, "unenhanced_sommerfeld_coefficient_mJ_per_K2_per_mol_of_atoms": 1.07, "density_g_per_cm3": 5.25, "volume_Å3_per_atom": 25.0, "magnetic_order": "none", "dimensions_of_bonding": 1, "is_polar": false, "nearest_neighbours_Å": {"Se–Se": 2.36}, "neighbours": {"Se": "3 Se (1 at 2.36 and 2 at 2.73 Å)"}}, "measured": ["Measured on Se (grey selenium): band gap 1.8 eV (300 K).", "Measured on Se (grey (trigonal), P3121): band gap 1.8 eV.", "Measured on Se (trigonal): band gap 1.8 eV (300 K, direct).", "Measured on Se (P3121): cohesive energy 227 kJ/mol (atomisation energy).", "Measured on Se (P3121): cohesive energy 237 kJ/mol (0 K).", "Measured on Se (P3121): cohesive energy 223.4 kJ/mol, or 2.315 eV per atom (enthalpy of atomisation at 298 K).", "Measured on Se (hexagonal-rhombohedral, gray, P3121): density 4.8 g/cm³.", "Measured on Se (phase not stated): density 4.79 g/cm³ (given as specific gravity).", "Measured on Se (gray (metallic), hexagonal, P3121): density 4.81 g/cm³ (293 K).", "Measured on Se (amorphous): formation enthalpy 1.2 kcal/mol (298 K, glassy).", "Measured on Se (amorphous): formation enthalpy 5 kJ/mol (relative to trigonal Se).", "Measured on Se (P21/c): volume 30.13 Å³/atom (diffraction).", "Measured on Se (P21/c): volume 28.47 Å³/atom (173 K, diffraction)."], "structure": {"cell": {"a": 4.482, "b": 8.165, "c": 2.732}, "sites": [["Se", "4g", 0.1696, 0.1103, 0]], "relaxed_in": "r²SCAN+rVV10", "before_relaxation": {"source": "a calculated one from the Alexandria database", "space_group": "Pbam", "cell": {"a": 4.56, "b": 8.519, "c": 2.76}, "sites": [["Se", "4g", 0.1513, 0.113, 0]]}}, "notes_on_the_results": {"notes": ["The strongest bonds, judged by their lengths, form chains, and the shortest contact between those is Se–Se at 3.20 Å.", "Another structure of this formula, a measured one (COD 9008579) in space group P3_221, lies 158 meV per atom below the crystal. That structure has a formation energy of 0.000 eV per atom and 26.8 Å³ per atom, and is listed with 3 atoms in its primitive cell. On its own mesh of k-points, that structure's gap is 1.1 eV in r²SCAN+rVV10.", "No moments survive from a start with parallel spins."]}, "run_times": {"relaxation_and_ground_state": ["The learned potential PET-MAD, first guess at the structure, which DFT may not use (4 atoms): 11 s on 4 vCPUs (AMD EPYC).", "r²SCAN+rVV10 single point (4 atoms, 135 k-points, spin-polarised): 11 s on 4 vCPUs (Intel Xeon).", "r²SCAN+rVV10 relaxation (4 atoms, 360 k-points, 12 steps): 26 s on 4 vCPUs (Intel Xeon).", "r²SCAN+rVV10 relaxation (4 atoms, 2,112 k-points, 9 steps): 18 s on 16 vCPUs (Intel Xeon).", "r²SCAN+rVV10 single point with band energies (4 atoms, 448 k-points, bands at 371 k-points): 10 s on 16 vCPUs (Intel Xeon).", "Together these used 11 vCPU-minutes."]}}